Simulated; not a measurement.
{"material": "amorphous SiO₂/largely crystalline HfO₂ with an oxide layer of 75% Sc and 25% Ba", "family": "dipole layers between amorphous silica and largely crystalline hafnia", "design": {"dopant": "Ba", "codopant": "Sc", "share": 75}, "added_cations_1e14_per_cm2": {"Ba": 1.81, "Sc": 5.44}, "method": "Learned potentials made this structure. NEP89 quenched the two films, and PET-MAD relaxed them, and then, with every mass set to 25 u, melted the middle of the stack at 5000 K, held it at 3200 K for 4.5 ps, cooled it to 1400 K in 9 ps and then to 100 K, and relaxed it. r²SCAN at 500 eV (PAW, Γ point, dipole correction) then relaxed it for up to 12 steps, towards 0.12 eV/Å. Atoms tagged 0 stayed where the potentials put them, and those tagged 2 moved as one body. The undoped stacks' and crystalline oxides' values were calculated beforehand in the DFT code, with the same PAW files. A threshold shift is the vacuum step of a blank, which is the same stack with a layer of HfO₂, less this stack's.", "check_against_measurements": "This method missed its check: for six elements, differences between mean shifts were 0.32 V off, where 0.25 was allowed and predicting no change gives 0.44. That supports a large change's direction, and not its size. The other quantities are unchecked. No measured shift was compared for Ba. Measured with Sc alone, in other stacks: −0.05 V for a whole film of its oxide, with fixed charge taken out (Adachi et al., ECS Transactions 11(4), 157, 2007).", "limits": "There is no silicon channel, gate metal or fixed charge, and the layer was put at the interface by hand. The potentials have no explicit long-range electrostatics. PET-MAD's energies favour large dipoles more than r²SCAN's do, so it probably exaggerates differences between layers. The slab's free faces can set its gap. The melt's height is fixed by an assumed volume for each oxide, which the added thickness mostly repeats.", "note": "This is one small glass. Its step scatters from glass to glass by 0.6 to 1.2 V, depending on the layer, so only the mean of many is a prediction. A state's shares are as the DFT code divides it among the atoms, and another division would give other shares.", "zero_of_the_shifts": "The blank only adds HfO₂ to HfO₂, which should shift nothing, yet its vacuum step lies 0.26 ± 0.05 V from that of the stack with no layer, for an unknown cause. So the zero of these shifts is unsure by about that much, and those from the blank were mostly more negative than the measured ones.", "threshold_shift_of_all_cells_V": {"mean": -0.555, "standard_error": 0.081, "cells": 128, "mean_from_the_stack_with_no_layer": -0.291}, "r2SCAN": {"vacuum_step_hafnia_less_silica_eV": -1.291, "slab_gap_eV": 4.175, "highest_filled_state_shares": {"Si": 0.02, "O": 0.94, "Hf": 0.02, "Ba": 0.0, "Sc": 0.02}, "lowest_empty_state_shares": {"Si": 0.0, "O": 0.4, "Hf": 0.6, "Ba": 0.0, "Sc": 0.01}, "threshold_shift_V": -0.314, "largest_force_left_eV_per_angstrom": 0.116, "dopants": {"Ba": {"effective_coordination_number": 6.05, "oxygen_bond_angstrom": 2.807, "share_of_its_oxygens_on_Si": 0.6, "share_of_its_oxygens_on_Hf": 0.5}, "Sc": {"effective_coordination_number": 4.82, "oxygen_bond_angstrom": 2.053, "share_of_its_oxygens_on_Si": 0.58, "share_of_its_oxygens_on_Hf": 0.54}}, "Si_O_Si_bridges": 40, "oxygens_on_one_Si": 16, "O_O_bonds": 0}, "structure_from_the_learned_potentials": {"cell_angstrom": [10.5, 10.5, 29.0], "elements": "Si Si O O Si O O Si O Si Si Si O O O O Si Si O O O O Si O O O O O Si O Si O O O O O Si O Si O Si O O O O O O O O O Si O Si Si Si Si O Si O O O O O Si Si O O O O O O Si O Hf O Hf O O O O O O O O O Hf O Hf Hf O O O O O O Hf Hf O Hf Hf O O O O O O Hf Hf O Hf Hf Hf O O Hf O Hf O O Hf O Hf O O Hf Hf O Hf O O O O O O Hf O O O O Hf O Hf O O Ba Sc O Sc O O Sc Ba O Sc O O O Sc O O O O Sc", "tags": "0110000100011010001011010101101001010110101110000001011100011110110101012221211111212112122112121111211222211121222122222222121122211122112211111111111111111111111", "positions_angstrom": [[4.136, 7.156, 6.424], [0.21, 9.283, 12.958], [7.673, 2.592, 11.34], [8.192, 3.64, 8.742], [0.783, 10.255, 6.076], [3.46, 0.611, 9.108], [5.888, 6.121, 8.643], [4.209, 6.332, 11.807], [10.328, 5.417, 8.021], [1.398, 2.364, 6.57], [1.23, 7.497, 5.995], [5.383, 8.104, 14.114], [9.471, 10.099, 12.299], [1.045, 3.868, 6.146], [2.788, 2.887, 10.332], [9.166, 0.664, 8.941], [3.33, 0.616, 7.501], [4.938, 7.411, 9.04], [5.049, 6.812, 13.116], [4.761, 0.127, 6.962], [5.727, 1.769, 13.031], [10.339, 1.578, 14.821], [5.347, 4.935, 7.621], [3.313, 0.725, 11.783], [4.253, 4.158, 8.53], [4.644, 0.304, 20.087], [7.31, 9.97, 7.177], [1.469, 6.644, 9.881], [9.108, 6.402, 11.089], [4.71, 5.647, 6.305], [8.545, 3.469, 10.306], [0.608, 2.029, 7.951], [0.932, 1.259, 5.441], [1.123, 0.811, 10.224], [3.703, 7.352, 7.983], [4.467, 4.85, 11.189], [5.804, 9.42, 7.245], [5.342, 2.526, 10.383], [2.134, 6.063, 16.537], [8.168, 1.87, 6.796], [10.48, 1.558, 9.374], [9.794, 10.191, 6.672], [1.342, 10.199, 13.698], [6.561, 0.209, 11.111], [2.626, 6.352, 12.237], [0.265, 6.257, 5.552], [1.03, 7.616, 7.625], [5.348, 8.243, 6.177], [2.071, 10.156, 7.094], [5.714, 8.797, 8.749], [7.937, 3.423, 7.169], [10.032, 2.812, 10.31], [8.584, 0.428, 7.419], [2.696, 1.225, 10.412], [4.212, 3.645, 10.098], [1.34, 6.955, 11.465], [6.418, 3.913, 6.992], [10.377, 4.962, 6.459], [2.784, 7.264, 5.567], [4.502, 7.38, 10.594], [0.015, 6.09, 11.916], [8.472, 4.968, 10.888], [2.511, 1.805, 14.653], [0.256, 6.779, 8.79], [6.272, 1.748, 11.485], [8.154, 7.363, 11.927], [2.973, 2.084, 6.871], [9.467, 7.198, 9.682], [0.846, 8.879, 5.225], [0.546, 6.458, 16.318], [8.918, 4.305, 6.214], [1.19, 0.76, 14.931], [3.462, 0.3, 23.711], [10.082, 7.298, 22.247], [5.948, 2.049, 21.947], [8.474, 5.464, 19.654], [5.945, 5.548, 21.954], [4.203, 7.381, 20.139], [2.446, 4.499, 16.166], [8.886, 5.297, 14.416], [4.511, 0.691, 15.918], [9.774, 9.133, 18.05], [0.696, 9.046, 21.955], [9.917, 1.794, 18.167], [0.694, 5.549, 21.961], [0.691, 0.142, 18.304], [2.195, 6.193, 18.213], [2.169, 2.049, 23.339], [3.644, 2.465, 16.356], [8.71, 3.797, 23.716], [8.671, 2.054, 21.752], [2.114, 3.936, 19.587], [9.835, 0.214, 20.107], [3.424, 2.056, 21.755], [7.281, 0.27, 19.855], [10.081, 3.798, 22.244], [3.132, 2.195, 19.665], [5.01, 5.672, 18.175], [0.471, 3.563, 18.206], [5.953, 3.816, 18.209], [5.946, 9.047, 21.952], [9.869, 3.614, 20.044], [7.346, 3.743, 19.778], [3.422, 9.046, 21.759], [3.46, 3.798, 23.714], [8.668, 5.547, 21.759], [2.168, 5.547, 23.344], [3.342, 9.197, 19.673], [6.841, 8.696, 13.677], [8.436, 9.033, 19.566], [2.167, 9.047, 23.343], [8.478, 1.954, 19.621], [8.71, 0.301, 23.706], [8.709, 7.298, 23.717], [7.417, 9.047, 23.34], [9.844, 7.369, 20.12], [10.085, 0.299, 22.239], [6.269, 3.797, 23.765], [3.419, 5.547, 21.757], [7.418, 2.049, 23.336], [3.459, 7.297, 23.712], [4.834, 0.299, 22.241], [6.271, 0.3, 23.765], [1.019, 3.797, 23.771], [3.546, 5.541, 19.577], [7.416, 5.547, 23.342], [4.537, 2.093, 18.228], [6.521, 7.201, 17.392], [1.022, 0.299, 23.765], [1.019, 7.3, 23.775], [6.268, 7.299, 23.768], [10.003, 5.485, 18.39], [6.987, 9.177, 17.917], [2.003, 2.136, 17.778], [4.831, 3.798, 22.24], [8.671, 9.044, 21.757], [4.651, 3.822, 20.057], [1.751, 8.805, 18.58], [0.697, 2.05, 21.952], [4.831, 7.296, 22.241], [2.076, 0.456, 19.782], [5.866, 0.309, 18.371], [5.436, 7.776, 15.713], [7.122, 1.938, 17.896], [0.678, 4.084, 14.017], [3.541, 9.155, 16.106], [1.071, 8.5, 11.784], [8.455, 7.22, 14.126], [7.468, 5.172, 17.634], [4.217, 9.24, 14.034], [0.376, 7.388, 18.305], [7.923, 2.248, 15.326], [5.332, 3.491, 16.271], [9.185, 5.506, 16.392], [4.378, 9.339, 17.952], [7.39, 7.173, 19.366], [2.922, 7.302, 15.919], [4.081, 0.717, 13.566], [10.064, 3.738, 16.437], [1.547, 10.405, 16.311], [10.09, 8.216, 13.991], [8.05, 7.237, 16.152], [7.707, 9.395, 11.936]]}, "structure_after_r2SCAN": {"cell_angstrom": [10.5, 10.5, 29.0], "elements": "Si Si O O Si O O Si O Si Si Si O O O O Si Si O O O O Si O O O O O Si O Si O O O O O Si O Si O Si O O O O O O O O O Si O Si Si Si Si O Si O O O O O Si Si O O O O O O Si O Hf O Hf O O O O O O O O O Hf O Hf Hf O O O O O O Hf Hf O Hf Hf O O O O O O Hf Hf O Hf Hf Hf O O Hf O Hf O O Hf O Hf O O Hf Hf O Hf O O O O O O Hf O O O O Hf O Hf O O Ba Sc O Sc O O Sc Ba O Sc O O O Sc O O O O Sc", "tags": "0110000100011010001011010101101001010110101110000001011100011110110101012221211111212112122112121111211222211121222122222222121122211122112211111111111111111111111", "positions_angstrom": [[4.136, 7.156, 6.424], [0.063, 9.399, 12.756], [7.67, 2.61, 11.327], [8.192, 3.64, 8.742], [0.783, 10.255, 6.076], [3.46, 0.611, 9.108], [5.888, 6.121, 8.643], [4.114, 6.37, 11.794], [10.328, 5.417, 8.021], [1.398, 2.364, 6.57], [1.23, 7.497, 5.995], [5.242, 8.201, 13.987], [9.343, 10.156, 12.001], [1.045, 3.868, 6.146], [2.734, 2.905, 10.266], [9.166, 0.664, 8.941], [3.33, 0.616, 7.501], [4.938, 7.411, 9.04], [4.969, 6.826, 13.094], [4.761, 0.127, 6.962], [5.725, 1.845, 12.982], [10.089, 1.725, 14.542], [5.347, 4.935, 7.621], [3.293, 0.791, 11.73], [4.253, 4.158, 8.53], [4.443, 0.459, 19.854], [7.31, 9.97, 7.177], [1.445, 6.617, 9.886], [9.042, 6.452, 11.032], [4.71, 5.647, 6.305], [8.552, 3.48, 10.296], [0.608, 2.029, 7.951], [0.932, 1.259, 5.441], [1.102, 0.798, 10.207], [3.703, 7.352, 7.983], [4.322, 4.874, 11.202], [5.804, 9.42, 7.245], [5.326, 2.624, 10.368], [1.956, 6.215, 16.262], [8.168, 1.87, 6.796], [10.47, 1.559, 9.369], [9.794, 10.191, 6.672], [1.156, 10.357, 13.49], [6.448, 0.282, 10.99], [2.544, 6.458, 12.241], [0.265, 6.257, 5.552], [1.03, 7.616, 7.625], [5.348, 8.243, 6.177], [2.071, 10.156, 7.094], [5.714, 8.797, 8.749], [7.937, 3.423, 7.169], [10.035, 2.824, 10.302], [8.584, 0.428, 7.419], [2.661, 1.247, 10.368], [4.15, 3.68, 10.088], [1.272, 7.042, 11.439], [6.418, 3.913, 6.992], [10.377, 4.962, 6.459], [2.784, 7.264, 5.567], [4.471, 7.394, 10.58], [-0.071, 6.218, 11.906], [8.486, 4.973, 10.868], [2.256, 2.014, 14.417], [0.256, 6.779, 8.79], [6.239, 1.806, 11.433], [8.003, 7.387, 11.782], [2.973, 2.084, 6.871], [9.444, 7.226, 9.63], [0.846, 8.879, 5.225], [0.364, 6.581, 16.051], [8.918, 4.305, 6.214], [0.961, 0.946, 14.684], [3.253, 0.444, 23.458], [9.873, 7.441, 21.994], [5.739, 2.192, 21.694], [8.292, 5.567, 19.415], [5.737, 5.691, 21.702], [4.0, 7.534, 19.864], [2.324, 4.672, 15.861], [8.644, 5.382, 14.213], [4.241, 0.872, 15.598], [9.558, 9.27, 17.798], [0.488, 9.19, 21.702], [9.761, 1.955, 17.953], [0.486, 5.692, 21.708], [0.468, 0.269, 18.061], [2.014, 6.314, 17.937], [1.96, 2.192, 23.086], [3.412, 2.671, 16.102], [8.502, 3.94, 23.463], [8.462, 2.197, 21.499], [1.939, 4.085, 19.358], [9.64, 0.339, 19.854], [3.215, 2.199, 21.502], [7.096, 0.416, 19.644], [9.873, 3.941, 21.991], [2.962, 2.333, 19.405], [4.844, 5.795, 17.935], [0.307, 3.716, 17.993], [5.77, 3.92, 17.969], [5.738, 9.19, 21.699], [9.67, 3.769, 19.814], [7.148, 3.859, 19.552], [3.214, 9.189, 21.506], [3.251, 3.941, 23.461], [8.46, 5.69, 21.506], [1.959, 5.69, 23.091], [3.135, 9.354, 19.411], [6.694, 8.778, 13.507], [8.238, 9.153, 19.336], [1.959, 9.19, 23.09], [8.293, 2.09, 19.376], [8.502, 0.444, 23.453], [8.5, 7.441, 23.464], [7.208, 9.19, 23.087], [9.661, 7.518, 19.862], [9.876, 0.442, 21.986], [6.06, 3.94, 23.512], [3.21, 5.69, 21.504], [7.21, 2.192, 23.083], [3.25, 7.44, 23.459], [4.626, 0.442, 21.988], [6.063, 0.443, 23.512], [0.81, 3.94, 23.518], [3.363, 5.687, 19.316], [7.208, 5.69, 23.089], [4.358, 2.211, 17.954], [6.357, 7.286, 17.2], [0.813, 0.442, 23.512], [0.81, 7.443, 23.522], [6.06, 7.442, 23.515], [9.825, 5.622, 18.153], [6.752, 9.269, 17.76], [1.847, 2.34, 17.522], [4.622, 3.941, 21.987], [8.462, 9.187, 21.504], [4.461, 3.953, 19.792], [1.549, 8.932, 18.319], [0.488, 2.193, 21.699], [4.623, 7.439, 21.988], [1.879, 0.609, 19.499], [5.697, 0.453, 18.17], [5.271, 7.935, 15.588], [6.947, 2.065, 17.658], [0.526, 4.167, 13.788], [3.301, 9.322, 15.874], [0.998, 8.594, 11.655], [8.288, 7.334, 13.968], [7.303, 5.255, 17.404], [4.072, 9.315, 13.841], [0.168, 7.528, 18.023], [7.643, 2.55, 14.946], [5.142, 3.635, 16.024], [9.017, 5.595, 16.171], [4.135, 9.592, 17.69], [7.208, 7.271, 19.159], [2.723, 7.471, 15.656], [4.025, 0.83, 13.5], [9.979, 3.879, 16.201], [1.311, 10.601, 16.074], [9.906, 8.372, 13.803], [7.909, 7.354, 15.987], [7.582, 9.425, 11.736]]}, "run_times": ["melt and quench of 2 cells with the learned potential PET-MAD, 64 runs (163 atoms): 2,089 to 5,390 s each on 4 vCPUs (AMD EPYC, Intel Xeon).", "r²SCAN relaxation, 128 runs (163 atoms): 116 to 1,160 s each on 16 vCPUs (AMD EPYC, Intel Xeon).", "HSE06 single point, 4 runs (163 atoms): 442 to 1,558 s each on 16 vCPUs (AMD EPYC, Intel Xeon)."]}